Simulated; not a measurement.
{"formula": "V2RhC", "space_group": "P6_3/mmc", "property": "pair of antisites", "of": {"defect": "Rh and V on each other's sites", "charge": 0}, "method": {"name": "r²SCAN supercell, relaxed in a fixed cell", "program": "dft", "known_error": "It wasn't checked against measurement; in our tests larger cells changed it by up to 0.52 eV, and may change it by more where the two atoms aren't neighbours or leave their sites."}, "notes": ["Two nearby atoms of unlike elements, from among Rh and V, were exchanged in a supercell of 96 atoms that repeats every 9.9 Å, and all atoms were relaxed in the fixed cell."], "values": {"energy_to_exchange_two_nearby_atoms_eV": 2.07}, "structure": {"cell": {"a": 2.854, "c": 12.879}, "sites": [["V", "4f", "1/3", "2/3", 0.5881], ["Rh", "2c", "1/3", "2/3", 0.25], ["C", "2a", 0, 0, 0]], "relaxed_in": "r²SCAN", "starting_structure": "a calculated one, made by putting other elements into a structure from the Materials Project or the Crystallography Open Database and relaxing it with the learned potential PET-OMat"}, "ground_state": {"method": "r²SCAN", "program": "dft", "energy_above_hull_meV_per_atom": 14, "magnetic_order": "none"}, "notes_on_the_results": {"notes": ["The pair is Rh–V (2.66 Å), whose exchange takes 2.07 eV.", "The mean distance to the atoms that were nearest to each site goes from 2.76 to 2.75 Å with V on Rh's site (5 V and 7 Rh, which end at 2.63 to 2.87 Å) and from 2.00 to 2.07 Å with Rh on V's site (3 C).", "The exchanged atoms' moments: V +1.2 μB, against +0.0 on its own site. Each is counted in a sphere whose size follows the atom's shortest bond, so part of a change can come from that. It has a moment of 1.33 μB.", "The final run's finer k-points raised the swap's energy by 0.10 eV, which is included. A learned potential (PET-OMat) gave DFT its first guess, and found no other low minimum by pushing the atoms around this pair, leaving aside any in which it goes back."]}, "run_times": {"this_property": ["The learned potential PET-OMat, relaxations of a supercell with an antisite pair (96 atoms, 1 defect position): 26 s on 16 vCPUs (Intel Xeon).", "r²SCAN relaxation in a fixed cell, 3 runs (96 atoms, 3×3×3 k-mesh, 4 steps): from 1.8 min to 3.5 min on 16 vCPUs, summing to 8.5 min.", "r²SCAN single point, 2 runs (96 atoms, spin-polarised): 3.1 min (3×3×3 k-mesh) and 20 min (180 k-points) on 16 vCPUs (Intel Xeon).", "r²SCAN single point, 2 runs (8 atoms): 3 s (324 k-points) and 16 s (2,160 k-points) on 4 vCPUs (Intel Xeon 6975P-C).", "Together these used 8.5 vCPU-hours.", "Its runs, timed or not, include those on the perfect crystal."]}}